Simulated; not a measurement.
{"formula": "C12H16O5", "space_group": "P-1", "property": "effective masses", "method": {"name": "r²SCAN+rVV10 without spin–orbit coupling or phonons, as the bare bands' conductivity masses, averaged over each edge's carriers at 300 K", "program": "The DFT code and BoltzTraP2 26.3.1", "known_error": "We have no test on crystals of molecules or on bands as narrow as its electrons', whose masses depend strongly on the functional, and whose real carriers often hop as small polarons."}, "notes": ["A carrier's mass is the harmonic mean over directions.", "The distance to the next band is the least at one k-point, among the states within 0.1 eV of the edge.", "Values are capped at 50 mₑ. A heavier mass is only rough, and the interpolation's noise can make it far too light.", "Coordinates of k are in the reciprocal axes of the conventional cell.", "The remaining notes are on the crystal's structure and ground state.", "In a crystal of molecules, the gap in r²SCAN+rVV10 was typically 35 to 45% narrower than by G₀W₀ in our tests."], "values": {"electron_mass_mₑ": 3.3, "electron_masses_by_direction_mₑ": {"at 3° from b": 1.4, "at 18° from the normal to the ab plane": 6.1, "at 22° from a": 15}, "electron_density_of_states_mass_mₑ": 5.4, "effective_density_of_conduction_states_at_300_K_per_cm3": 3.1e+20, "conduction_bottom_at": "near k = (−0.35, 0.02, 0.59)", "distance_to_the_next_conduction_band_eV": 0.0, "hole_mass_mₑ": 2.6, "hole_masses_by_direction_mₑ": {"at 2° from b": 0.92, "at 12° from the normal to the ab plane": 18, "normal to the bc plane": "over 50"}, "hole_density_of_states_mass_mₑ": 5.4, "effective_density_of_valence_states_at_300_K_per_cm3": 3.2e+20, "valence_top_at": "zone-boundary point k = (0, 0, 0.5)", "distance_to_the_next_valence_band_eV": 0.33}, "structure": {"cell": {"a": 6.155, "b": 9.826, "c": 10.56, "alpha": 112.09, "beta": 95.37, "gamma": 103.15}, "sites": [["C", "2i", 0.002, 0.2931, 0.4149], ["C", "2i", 0.0054, 0.1824, 0.0638], ["C", "2i", 0.0389, 0.3318, 0.8837], ["C", "2i", 0.0581, 0.3013, 0.6369], ["C", "2i", 0.0571, 0.4094, 0.7849], ["C", "2i", 0.1734, 0.7381, 0.0987], ["C", "2i", 0.1634, 0.8258, 0.4457], ["C", "2i", 0.19, 0.8136, 0.0103], ["C", "2i", 0.2272, 0.7967, 0.5753], ["C", "2i", 0.2181, 0.2544, 0.0493], ["C", "2i", 0.2342, 0.3272, 0.9589], ["C", "2i", 0.3544, 0.9369, 0.7048], ["H", "2i", -0.0074, 0.122, 0.1312], ["H", "2i", 0.0083, 0.6346, 0.6409], ["H", "2i", 0.0854, 0.5424, 0.2203], ["H", "2i", 0.1047, 0.2166, 0.3687], ["H", "2i", 0.1357, 0.9388, 0.4775], ["H", "2i", 0.2136, 0.5038, 0.8211], ["H", "2i", 0.2554, 0.0192, 0.7342], ["H", "2i", 0.2972, 0.8222, 0.385], ["H", "2i", 0.3263, 0.732, 0.1538], ["H", "2i", 0.3568, 0.8686, -0.0008], ["H", "2i", 0.337, 0.5515, 0.6109], ["H", "2i", 0.3709, 0.2543, 0.1094], ["H", "2i", 0.392, 0.9048, 0.7907], ["H", "2i", 0.3998, 0.381, 0.9458], ["H", "2i", 0.5017, 0.3343, 0.6145], ["H", "2i", 0.5154, 0.9924, 0.6862], ["O", "2i", 0.1052, 0.3904, 0.5578], ["O", "2i", 0.224, 0.2209, 0.6327], ["O", "2i", 0.3673, 0.6938, 0.5287], ["O", "2i", 0.4466, 0.653, 0.6387], ["O", "2i", 0.4437, 0.3337, 0.698]], "relaxed_in": "r²SCAN+rVV10", "starting_structure": "a measured one from the Crystallography Open Database"}, "ground_state": {"method": "r²SCAN+rVV10", "program": "dft", "energy_above_hull_meV_per_atom": 338, "magnetic_order": "none"}, "notes_on_the_results": {"notes": ["Holes, whose edge lies at the zone-boundary point k = (0, 0, 0.5): 0.92 mₑ at 2° from b, 18.5 at 12° from the normal to the ab plane and 110 normal to the bc plane, with a harmonic mean of 2.60. Their density-of-states mass, with all bands and valleys, is 5.43 mₑ. At the edge's own wavevector, the next band lies 0.50 eV lower. Among the states within 0.1 eV of the edge, that vertical distance falls to about 0.33 eV.", "The remaining notes are on the crystal's structure and ground state.", "Its volume ends 5% smaller than in the measured structure from which it began. The calculation leaves out thermal and zero-point expansion."]}, "run_times": {"this_property": ["r²SCAN+rVV10 single point with band energies, 6 runs (66 atoms, 24 k-points): from 10 s (bands at 1 k-point) to 2.4 min (bands at 320 k-points) on 16 vCPUs (Intel Xeon), summing to 5.9 min.", "BoltzTraP2, band interpolation and Boltzmann transport (66 atoms, 8 bands, 558 irreducible k-points): 6 s on 4 vCPUs (AMD EPYC).", "Together these used 95 vCPU-minutes."]}}